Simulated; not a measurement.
{"conductor": "Mo (bcc)", "space_group": "Im-3m (229)", "shape": "a free-standing (111) film", "atoms_in_the_bare_cut's_repeat": "Mo10", "nominal_thickness_nm_at_r²SCAN's_lattice": 0.91, "series": ["The (111) films of Mo (bcc)"], "about": "The ballistic conductance counts the channels that are open along the current, with the atoms at rest. It's the most that this perfect periodic structure could pass, with ideal contacts, and isn't a resistivity: a real line conducts far less once it's longer than a mean free path, and roughness can scatter its surface's states most.", "method": "Plane-wave PAW DFT in VASP, in r²SCAN, PBEsol, RPBE and PBEsol+SOC, at 450 eV, with the datasets Mo_pv, about 15 Å of vacuum and no dipole correction. The structure is r²SCAN's, and in PBEsol and RPBE it's scaled evenly to that method's own bulk volume, without being relaxed again. PBEsol+SOC adds spin–orbit coupling to PBEsol's converged potential, without further self-consistency. The self-consistent run, which gives the work function, has a Gaussian smearing of 0.06 eV, and k-points that span 60 Å or more. In its fixed potential we took the bands and their slopes at 556 k-points in r²SCAN, on a mesh that is 3 times as fine near the Fermi level. Our own script then continued each level linearly across its cell of that mesh, found the chemical potential at 300 K, and averaged the number of open channels over the electrons' energies. The bulk's values are calculated likewise, along the same direction. The nominal thickness is that of a layer that holds the conductor's atoms at the bulk's mean volume for an atom. The excess energy is at 0 K, over as much of the bulk crystal as its atoms make. 1 fΩ m² is 10⁻¹⁵ Ω m², and one quantum is 77.5 µS.", "structure_found_by": "It's a flat cut through the crystal. It keeps r²SCAN's bulk lattice along its plane, in the shortest repeat. PBEsol relaxed all its atoms, both as cut and from a shaken start with no symmetry. The shaken one ended no lower, to within 5 meV, so r²SCAN then relaxed the other. Longer repeats and other packings weren't searched, so it needn't be the lowest form, and a real film might reconstruct or break up. r²SCAN's relaxation has 0.1 eV of smearing, and k-points that span 40 Å or more. With those it also tried a start with parallel moments and one with mixed signs. No moment of 0.1 μB stayed that lowers the cell by 3 meV, so the final runs start with no spin.", "tests": "Our sums gave free electrons' exact conductance within 1% in one, two and three dimensions, but they can miscount at a node or a small gap, usually upwards, unless the mesh there is very fine. Several metals' bulk conductances are within about 1% of those that a second code, our DFT code, gave by another method, and CoSi's and CuAl2's within 3%. A finer mesh moved most tested bulks' by at most about 1%. In seven films, of Cu, Ru, Mo, NiAl, MoP, CoSi and NbAs, a cutoff of 600 eV, 5 Å more vacuum, denser k-points or a finer mesh for the bands moved r²SCAN's conductance by at most 1.1%, its excess energy by 0.4% and its work function by 0.03 eV (0.7%). ", "lab_check": "The conductance hasn't been checked against measurements. The work functions missed our check, on 24 clean faces of ten elements, in films of 1.5 nm or more, against Derry, Kern and Worth's recommended values (as arXiv:1902.07811 quotes them). On average r²SCAN's were 0.28 eV (5.9%) off, PBEsol's 0.20 eV (4.2%) and RPBE's 0.41 eV (8.7%), mostly too low, where our mark was 5%. Their changes between faces were 38 to 43% off, against a mark of 35%, though about 89% had the right sign.", "results": {"r²SCAN": {"ballistic_conductance_along": {"[10-1]": {"in_quanta_of_2e2_over_h_per_nm_of_width": 6.39, "per_area_of_the_cross_section_per_fOhm_m2": 0.544, "the_bulk's_per_fOhm_m2": 1.15, "over_the_bulk's": 0.473, "quanta_with_the_chemical_potential_shifted_by_eV": {"-0.2": 8.49, "-0.1": 6.54, "+0.1": 6.88, "+0.2": 6.57}, "conductivity_over_the_bulk's_if_all_states_had_one_lifetime": 0.184}, "[1-21]": {"in_quanta_of_2e2_over_h_per_nm_of_width": 6.65, "per_area_of_the_cross_section_per_fOhm_m2": 0.565, "the_bulk's_per_fOhm_m2": 1.19, "over_the_bulk's": 0.474, "quanta_with_the_chemical_potential_shifted_by_eV": {"-0.2": 8.67, "-0.1": 6.77, "+0.1": 6.92, "+0.2": 6.47}, "conductivity_over_the_bulk's_if_all_states_had_one_lifetime": 0.184}}, "density_of_states_at_the_chemical_potential_per_eV_and_atom_of_the_conductor": 0.73, "the_bulk's_density_of_states": 0.543, "work_function_eV": 3.92, "excess_energy_eV_per_atom": 0.7, "excess_energy_per_nominal_surface_J_m2": 3.26}, "PBEsol": {"lengths_scaled_by": 0.992, "ballistic_conductance_along": {"[10-1]": {"in_quanta_of_2e2_over_h_per_nm_of_width": 7.0, "per_area_of_the_cross_section_per_fOhm_m2": 0.6, "the_bulk's_per_fOhm_m2": 1.23, "over_the_bulk's": 0.486, "quanta_with_the_chemical_potential_shifted_by_eV": {"-0.2": 9.14, "-0.1": 7.98, "+0.1": 7.19, "+0.2": 6.36}, "conductivity_over_the_bulk's_if_all_states_had_one_lifetime": 0.19}, "[1-21]": {"in_quanta_of_2e2_over_h_per_nm_of_width": 7.29, "per_area_of_the_cross_section_per_fOhm_m2": 0.625, "the_bulk's_per_fOhm_m2": 1.28, "over_the_bulk's": 0.489, "quanta_with_the_chemical_potential_shifted_by_eV": {"-0.2": 9.3, "-0.1": 8.17, "+0.1": 7.22, "+0.2": 6.3}, "conductivity_over_the_bulk's_if_all_states_had_one_lifetime": 0.19}}, "density_of_states_at_the_chemical_potential_per_eV_and_atom_of_the_conductor": 0.78, "the_bulk's_density_of_states": 0.584, "work_function_eV": 4.03, "excess_energy_eV_per_atom": 0.716, "excess_energy_per_nominal_surface_J_m2": 3.38}, "RPBE": {"lengths_scaled_by": 1.0062, "ballistic_conductance_along": {"[10-1]": {"in_quanta_of_2e2_over_h_per_nm_of_width": 6.59, "per_area_of_the_cross_section_per_fOhm_m2": 0.557, "the_bulk's_per_fOhm_m2": 1.17, "over_the_bulk's": 0.477, "quanta_with_the_chemical_potential_shifted_by_eV": {"-0.2": 8.67, "-0.1": 7.34, "+0.1": 6.89, "+0.2": 6.28}, "conductivity_over_the_bulk's_if_all_states_had_one_lifetime": 0.185}, "[1-21]": {"in_quanta_of_2e2_over_h_per_nm_of_width": 6.86, "per_area_of_the_cross_section_per_fOhm_m2": 0.58, "the_bulk's_per_fOhm_m2": 1.21, "over_the_bulk's": 0.479, "quanta_with_the_chemical_potential_shifted_by_eV": {"-0.2": 8.79, "-0.1": 7.54, "+0.1": 6.92, "+0.2": 6.22}, "conductivity_over_the_bulk's_if_all_states_had_one_lifetime": 0.185}}, "density_of_states_at_the_chemical_potential_per_eV_and_atom_of_the_conductor": 0.805, "the_bulk's_density_of_states": 0.602, "work_function_eV": 3.78, "excess_energy_eV_per_atom": 0.618, "excess_energy_per_nominal_surface_J_m2": 2.84}, "PBEsol+SOC": {"lengths_scaled_by": 0.992, "ballistic_conductance_along": {"[10-1]": {"in_quanta_of_2e2_over_h_per_nm_of_width": 6.7, "per_area_of_the_cross_section_per_fOhm_m2": 0.575, "the_bulk's_per_fOhm_m2": 1.22, "over_the_bulk's": 0.47, "quanta_with_the_chemical_potential_shifted_by_eV": {"-0.2": 8.64, "-0.1": 7.59, "+0.1": 6.7, "+0.2": 5.92}, "conductivity_over_the_bulk's_if_all_states_had_one_lifetime": 0.179}, "[1-21]": {"in_quanta_of_2e2_over_h_per_nm_of_width": 6.99, "per_area_of_the_cross_section_per_fOhm_m2": 0.599, "the_bulk's_per_fOhm_m2": 1.27, "over_the_bulk's": 0.474, "quanta_with_the_chemical_potential_shifted_by_eV": {"-0.2": 8.78, "-0.1": 7.77, "+0.1": 6.76, "+0.2": 5.86}, "conductivity_over_the_bulk's_if_all_states_had_one_lifetime": 0.179}}, "density_of_states_at_the_chemical_potential_per_eV_and_atom_of_the_conductor": 0.786, "the_bulk's_density_of_states": 0.583}}, "agreement_on_the_conductance_per_area": {"[10-1]": {"range_across_methods_as_percent_of_their_mean": 10, "it_is": "below the bulk's in every method"}, "[1-21]": {"range_across_methods_as_percent_of_their_mean": 10, "it_is": "below the bulk's in every method"}}, "inside_the_film": {"about": "In r²SCAN. The shares of the conductance along [10-1] weigh each state by its projections on the atoms' spheres, which favour d orbitals.", "layers": 10, "spacings_of_the_top_layers_in_the_bulk_and_here_A": [[0.911, 0.711], [0.911, 0.71], [0.911, 1.039]], "percent_of_the_conductance_by_layer_from_the_top": [["Mo", 12.1], ["Mo", 10.1], ["Mo", 13.7], ["Mo", 6.4], ["Mo", 7.6], ["Mo", 7.6], ["Mo", 6.4], ["Mo", 13.7], ["Mo", 10.1], ["Mo", 12.1]]}, "structure_in_r²SCAN": {"repeat_A": [[4.4605, 0.0, 0.0], [2.2303, 3.8629, 0.0]], "currents'_directions": {"[10-1]": [1.0, 0.0, 0.0], "[1-21]": [0.0, -1.0, 0.0]}, "atoms_A": [["Mo", 0.0, 0.0, 7.77], ["Mo", 4.461, 2.575, 8.48], ["Mo", 2.23, 1.288, 9.191], ["Mo", 0.0, 0.0, 10.23], ["Mo", 4.461, 2.575, 11.084], ["Mo", 2.23, 1.288, 12.116], ["Mo", 0.0, 0.0, 12.97], ["Mo", 4.461, 2.575, 14.009], ["Mo", 2.23, 1.288, 14.72], ["Mo", 0.0, 0.0, 15.43]]}, "run_times": ["r²SCAN relaxation of a bulk crystal, in VASP, 2 runs (1 atoms): 13 to 24 s each on 16 vCPUs (AMD EPYC).", "r²SCAN bands of a bulk crystal, in VASP (1 atoms): 185 s on 16 vCPUs (AMD EPYC).", "PBEsol relaxation of a bulk crystal, in VASP, 2 runs (1 atoms): 6 to 12 s each on 16 vCPUs (AMD EPYC).", "PBEsol bands of a bulk crystal, in VASP (1 atoms): 104 s on 16 vCPUs (AMD EPYC).", "RPBE relaxation of a bulk crystal, in VASP, 2 runs (1 atoms): 9 to 10 s each on 16 vCPUs (AMD EPYC).", "RPBE bands of a bulk crystal, in VASP (1 atoms): 79 s on 16 vCPUs (AMD EPYC).", "PBEsol bands with spin–orbit coupling of a bulk crystal, in VASP (1 atoms): 336 s on 16 vCPUs (AMD EPYC).", "PBEsol relaxation of a film, in VASP, 2 runs (10 atoms): 202 to 531 s each on 16 vCPUs (AMD EPYC).", "r²SCAN relaxation of a film, in VASP (10 atoms): 650 s on 16 vCPUs (Intel Xeon).", "r²SCAN single point of a film, in VASP, 2 runs (10 atoms): 369 to 619 s each on 16 vCPUs (AMD EPYC).", "r²SCAN bands of a film, in VASP (10 atoms): 7,211 s on 16 vCPUs (AMD EPYC).", "r²SCAN single point of a bulk crystal, in VASP (1 atoms): 40 s on 16 vCPUs (AMD EPYC).", "PBEsol bands of a film, in VASP (10 atoms): 1,998 s on 16 vCPUs (Intel Xeon).", "PBEsol single point of a bulk crystal, in VASP (1 atoms): 35 s on 16 vCPUs (AMD EPYC).", "RPBE bands of a film, in VASP (10 atoms): 2,976 s on 16 vCPUs (AMD EPYC).", "RPBE single point of a bulk crystal, in VASP (1 atoms): 20 s on 16 vCPUs (AMD EPYC).", "PBEsol bands with spin–orbit coupling of a film, in VASP (10 atoms): 9,905 s on 16 vCPUs (Intel Xeon)."]}